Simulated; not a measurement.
{"formula": "CdSiAs2", "space_group": "I-42d", "property": "relaxed structure and formation energy", "method": {"name": "r²SCAN", "program": "dft", "known_error": "On compounds other than oxides and halides in our tests, it missed measured formation enthalpies by 0.06 eV per atom and volumes by 1.6% on average. Its competing phases and elements may have used one too. Put on one zero, their energies agreed within 0.13 meV per atom in nine of ten, but about one magnetic run in fifty ended in another state."}, "notes": ["A learned potential took the relaxation's first steps, and DFT finished it. No distortion of lower symmetry was looked for, except any that an order of spins or orbitals brings, so the crystal may be unstable against one.", "The hull is built from a list of measured and predicted phases of these elements, in the same method. Most of those were relaxed by a learned potential and then loosely by DFT, which in a few left the potential's cell as it was.", "The formation energy is relative to hcp Cd, diamond Si and black As (not its usual form).", "Our list of phases has no other structure of this formula, so none was compared."], "values": {"formation_energy_eV_per_atom": -0.204, "energy_above_hull_meV_per_atom": 0, "cohesive_energy_eV_per_atom": 3.07, "band_gap_eV": 1.09, "gap_is_direct": true, "least_direct_gap_eV": 1.09, "density_g_per_cm3": 5.03, "volume_Å3_per_atom": 23.94, "magnetic_order": "none", "dimensions_of_bonding": 3, "is_polar": false, "nearest_neighbours_Å": {"Si–As": 2.37, "Cd–As": 2.65}, "neighbours": {"Cd": "4 As at 2.65 Å [CdAs₄ tetrahedron, angles 105 to 118°]", "Si": "4 As at 2.37 Å [SiAs₄ tetrahedron]", "As": "2 Si at 2.37 Å (117° apart) and 2 Cd at 2.65 Å"}, "lowest_mixture_of_other_formulas": [{"formula": "SiAs", "space_group": "Cmc2_1", "share_of_atoms": 0.4, "formation_energy_eV_per_atom": -0.124, "structure_is_by_analogy": true}, {"formula": "Cd2SiAs4", "space_group": "Pnma", "share_of_atoms": 0.35, "formation_energy_eV_per_atom": -0.174, "structure_is_by_analogy": true}, {"formula": "Cd3As2", "space_group": "I4_1/acd", "share_of_atoms": 0.25, "formation_energy_eV_per_atom": -0.182, "structure_is_from": "the Materials Project"}], "energy_above_that_mixture_meV_per_atom": -48}, "measured": ["The measured band gap is 1.55 eV, a direct gap, at an unstated temperature, taken here to be of the form with space group I-42d (quoted by Rashkeev et al., arXiv:cond-mat/9809378, 1998).", "A measured gap includes the effects of vibrations and of spin–orbit coupling, which usually narrow it, and an optical one is lower again by the exciton's binding. Where the gap is indirect, a value that isn't said to be direct or indirect may be the lowest direct gap.", "Measured: band gap 1.52 eV (chalcopyrite, 300 K, direct, undoped).", "Measured: band gap 1.55 eV.", "Measured: band gap 1.6 eV (chalcopyrite, 298 K).", "Measured: band gap 1.55 eV (chalcopyrite, at Γ).", "Measured: density 5.12 g/cm³ (chalcopyrite, from lattice constants).", "Measured: density 5.12 g/cm³ (chalcopyrite, 298 K, X-ray).", "Measured: formation enthalpy -74.5 kJ/mol.", "Measured: formation enthalpy -0.193 eV/atom.", "Measured: formation enthalpy -74.5 kJ/mol, or -0.193 eV/atom."], "structure": {"cell": {"a": 5.918, "c": 10.937}, "sites": [["Cd", "4a", 0, 0, 0], ["Si", "4b", 0, 0, 0.5], ["As", "8d", 0.2905, 0.25, 0.125]], "relaxed_in": "r²SCAN", "before_relaxation": {"source": "a calculated one from the Materials Project", "space_group": "I-42d", "cell": {"a": 5.915, "c": 10.983}, "sites": [["Cd", "4a", 0, 0, 0], ["Si", "4b", 0, 0, 0.5], ["As", "8d", 0.2907, 0.25, 0.125]]}}, "notes_on_the_results": {"notes": ["Through its 4 As, Cd shares corners with 4 Cd (Cd–As–Cd 99°) and 8 Si. Through its 4 As, Si shares corners with 8 Cd and 4 Si (Si–As–Si 117°).", "The relaxed crystal is itself among the listed phases, one from the Materials Project, and the Materials Project or the COD lists a sample in its space group.", "No moments survive from a start with parallel spins.", "The band gap is direct, at Γ.", "At its size, the gap in r²SCAN is typically 20 to 40% too narrow, by our tests, and can be under half the real one."]}, "run_times": {"relaxation_and_ground_state": ["r²SCAN single point, 2 runs (8 atoms): 17 s (200 k-points) and 18 s (75 k-points, spin-polarised) on 4 vCPUs (Intel Xeon).", "r²SCAN relaxation (8 atoms, 75 k-points, 5 steps): 21 s on 4 vCPUs (Intel Xeon).", "r²SCAN single point with band energies, 2 runs (8 atoms, 75 k-points): 10 s (bands at 14 k-points) and 20 s (bands at 49 k-points) on 4 vCPUs (Intel Xeon).", "Together these used 5.7 vCPU-minutes."]}}